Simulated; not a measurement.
{"formula": "KNpF4", "space_group": "Cmmm", "property": "electric field gradients and quadrupole couplings", "method": {"name": "r²SCAN+U (U = 1 eV on Np)", "program": "dft", "known_error": "In our tests on 74 crystals, none a known magnet or with a U, 83 quadrupole couplings lay typically 10% from the measured ones, but small ones can be far off, and in four salts with nearly degenerate d orbitals Fe's Mössbauer splittings were mostly 1.6 to 3 times too large."}, "notes": ["The gradients are for atoms at rest. Vzz is the tensor's principal value of largest size. A coupling is the size of eQVzz/h, for the isotope's tabulated quadrupole moment Q (Stone, IAEA, INDC(NDS)-0833, 2021).", "Spin–orbit coupling is left out, which can move the gradients at and beside Np. In our tests it moved some heavy elements' by next to nothing, and Bi's in Bi₂Se₃ by over half.", "The gradients are those of the magnetic state, whose order, uneven filling of the orbitals or slight distortion can give a site a gradient or an asymmetry that the structure's symmetry forbids. Where it makes a site's atoms differ, the largest is given. An NQR line leaves out the hyperfine field of that order, which would split it.", "The remaining notes are on the crystal's structure and ground state.", "The ground state's moments on neptunium are the spins alone, without the orbital moments that spin–orbit coupling brings. The real moments on neptunium, and their order, may be quite different, or they may vanish.", "With spin–orbit coupling a gap in r²SCAN+U is usually too narrow, so it needn't be nearer the real one than the gap without.", "r²SCAN+U can choose the wrong magnetic order, or give one to a crystal that really has none."], "caution": "Some of these results are doubtful; see the notes after them.", "values": {"sites": {"K": {"Vzz_1e21_V_per_m2": -2.02, "asymmetry": 0.07, "Vzz_axis": "at 46° to its shortest bond (to F)", "isotope": "39K", "quadrupole_coupling_size_MHz": 2.94, "highest_NQR_line_MHz": 1.47}, "Np": {"Vzz_1e21_V_per_m2": null}, "F": {"Vzz_1e21_V_per_m2": 2.64, "asymmetry": 0.93}}}, "structure": {"cell": {"a": 5.706, "b": 5.754, "c": 6.163}, "sites": [["K", "2a", 0, 0, 0], ["Np", "2c", 0.5, 0, 0.5], ["F", "8m", 0.25, 0.25, 0.2846]], "relaxed_in": "r²SCAN+U (U = 1 eV on Np)", "starting_structure": "a calculated one from the Alexandria database"}, "ground_state": {"method": "r²SCAN+U", "program": "dft", "energy_above_hull_meV_per_atom": 0, "magnetic_order": "antiferromagnetic"}, "notes_on_the_results": {"notes": ["In 10²¹ V/m², Vzz comes out as +17.6 (asymmetry 0.33) at Np. That isn't given as a value, since the f shell may be partly filled, and this calculation can't be relied on for which of its orbitals are filled.", "Where the asymmetry is near 1, Vzz's sign and axis say little.", "The remaining notes are on the crystal's structure and ground state.", "The crystal's structure is within 0.1 Å of space group P4/mmm.", "An order of the f orbitals strains the crystal by up to 0.5% and shifts atoms by up to 0.03 Å, which is averaged out in the structure that is given.", "The electrons with a U may settle in several states, and this is the lowest that a search found in this cell."]}, "run_times": {"this_property": ["r²SCAN+U single point with electric field gradients (12 atoms, 192 k-points, spin-polarised): 14 s on 16 vCPUs (AMD EPYC)."]}}